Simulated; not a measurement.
{"formula": "Na3Tl3PdBr8", "space_group": "C2/m", "property": "electric field gradients and quadrupole couplings", "method": {"name": "r²SCAN+rVV10", "program": "dft", "known_error": "In our tests on 74 crystals, 83 quadrupole couplings of various elements lay typically 10% from the measured ones, and within 25% four times in five, though small ones can be far off."}, "notes": ["The gradients are for atoms at rest. Vzz is the tensor's principal value of largest size. A coupling is the size of eQVzz/h, for the isotope's tabulated quadrupole moment Q (Stone, IAEA, INDC(NDS)-0833, 2021). A site's number counts its element's sites in the structure's order.", "Spin–orbit coupling is left out, which can move the gradients at and beside Tl. In our tests it moved some heavy elements' by next to nothing, and Bi's in Bi₂Se₃ by over half.", "We haven't compared a gradient at Tl1 and Tl2 with measurement, so the known error doesn't cover it.", "The remaining notes are on the crystal's structure and ground state.", "In our tests on compounds of Rh, Ir, Pd, Pt or Au with oxygen or a halogen, the gap in r²SCAN+rVV10 was typically 30 to 50% narrower than HSE06's, which may itself be too wide."], "caution": "Some of these results are doubtful; see the notes after them.", "values": {"sites": {"Na1": {"Vzz_1e21_V_per_m2": 0.51, "asymmetry": 0.48, "isotope": "23Na", "quadrupole_coupling_size_MHz": 1.29, "highest_NQR_line_MHz": 0.669}, "Na2": {"Vzz_1e21_V_per_m2": 0.48, "asymmetry": 0.13, "isotope": "23Na", "quadrupole_coupling_size_MHz": 1.22, "highest_NQR_line_MHz": 0.611}, "Tl1": {"Vzz_1e21_V_per_m2": 10.3, "asymmetry": 0.84}, "Tl2": {"Vzz_1e21_V_per_m2": -8.27, "asymmetry": 0.98}, "Pd": {"Vzz_1e21_V_per_m2": null}, "Br1": {"Vzz_1e21_V_per_m2": -5.81, "asymmetry": 0.72, "Vzz_axis": "at 72° to its shortest bond (to Na)", "isotope": "79Br", "quadrupole_coupling_size_MHz": 43.3, "highest_NQR_line_MHz": 23.5}, "Br2": {"Vzz_1e21_V_per_m2": -3.53, "asymmetry": 0.55, "Vzz_axis": "along b", "isotope": "79Br", "quadrupole_coupling_size_MHz": 26.3, "highest_NQR_line_MHz": 13.8}, "Br3": {"Vzz_1e21_V_per_m2": 31.6, "asymmetry": 0.1, "Vzz_axis": "towards a neighbouring Pd", "isotope": "79Br", "quadrupole_coupling_size_MHz": 236, "highest_NQR_line_MHz": 118}}}, "structure": {"cell": {"a": 14.965, "b": 8.195, "c": 9.066, "beta": 123.8}, "sites": [["Na", "2a", 0, 0, 0], ["Na", "4e", 0.25, 0.25, 0], ["Tl", "2d", 0, 0.5, 0.5], ["Tl", "4f", 0.25, 0.25, 0.5], ["Pd", "2b", 0, 0.5, 0], ["Br", "4i", 0.1964, 0, 0.7255], ["Br", "4i", 0.237, 0, 0.2119], ["Br", "8j", 0.0122, 0.287, 0.82]], "relaxed_in": "r²SCAN+rVV10", "starting_structure": "a calculated one from the Alexandria database"}, "ground_state": {"method": "r²SCAN+rVV10", "program": "dft", "energy_above_hull_meV_per_atom": 64, "magnetic_order": "none"}, "notes_on_the_results": {"notes": ["In 10²¹ V/m², Vzz comes out as −23.1 (asymmetry 0.00) at Pd. That isn't given as a value, since it's what is left of large parts that cancel, on which our codes have disagreed.", "By Löwdin's projections, Br1's p orbital along the axis of Vzz holds 1.93 electrons, and the two across it 1.84 each on average; Br2's p orbital along the axis of Vzz holds 1.87 electrons, and the two across it 1.84 each on average; Br3's p orbital along the axis of Vzz holds 1.62 electrons, and the two across it 1.88 each on average. These counts move charge from anions to cations, so they compare only between sites with like neighbours, and to about 0.03 electron. In our tests such counts followed large changes of a gradient, but not always those of about 10%.", "Where the asymmetry is near 1, Vzz's sign and axis say little."]}, "run_times": {"this_property": ["r²SCAN+rVV10 single point with electric field gradients (15 atoms, 96 k-points): 16 s on 16 vCPUs (Intel Xeon).", "r²SCAN+rVV10 single point (15 atoms, 96 k-points): 26 s on 16 vCPUs (Intel Xeon).", "Together these used 11 vCPU-minutes."]}}